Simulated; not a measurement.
{"formula": "SrCu9Ga4", "space_group": "I4/mcm", "property": "Bader charges", "method": {"name": "r²SCAN, with Bader's analysis of the density", "program": "our DFT code", "known_error": "In our tests on over 100 crystals, our DFT code's and VASP's mean charges of an element differed by 0.01 e in the median, and by about 0.3 e at most, in perchlorates, where our DFT code's match a calculation with all the electrons."}, "notes": ["A Bader charge is not an oxidation state: in a salt it's usually smaller, and in an alloy it also counts how the atoms share the space.", "Our own script averages the atoms' charges, and gives any maximum of the density on a bond between two like atoms of a non-metal or metalloid to those atoms.", "Electrons between the atoms, as in an electride, count as an atom's unless the density has a maximum there."], "values": {"mean_charges_e": {"Sr": 1.41, "Cu": -0.19, "Ga": 0.07}, "mean_basin_volumes_Å3": {"Sr": 18.2, "Cu": 13.6, "Ga": 15.2}}, "structure": {"cell": {"a": 8.217, "c": 11.922}, "sites": [["Sr", "4a", 0, 0, 0.25], ["Cu", "4d", 0, 0.5, 0], ["Cu", "16k", 0.0637, 0.2048, 0], ["Cu", "16l", 0.1153, 0.6153, 0.3212], ["Ga", "16l", 0.18, 0.68, 0.1211]], "relaxed_in": "r²SCAN", "starting_structure": "a calculated one from the Alexandria database"}, "ground_state": {"method": "r²SCAN", "program": "our DFT code", "energy_above_hull_meV_per_atom": 0, "magnetic_order": "none"}, "run_times": {"this_property": ["Our DFT code, r²SCAN single point with Bader charges (28 atoms, 6×6×6 k-mesh): 48 s on 16 vCPUs (Intel Xeon)."]}}